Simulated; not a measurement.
{"film": "Ir", "face": "Ir(111)", "precursor": "Ir(acac)(CO)2", "co_reactants": ["N2H4"], "abbreviations": {"Hacac": "acetylacetone (enol), C5H8O2", "acac": "acetylacetonate, C5H7O2"}, "about": "A calculated cycle of thermal atomic layer deposition (ALD), in growth on one face of the film itself, so it says nothing of nucleation on another material. Its values are calculated, and use a measurement only where they say so. The precursor and the process may never have been tried, and volatility wasn't calculated. * marks an adsorbed species, (g) a gas and (s) a solid. Formulas show which atoms are joined, and no multiple bonds.", "caveat": "In rev-vdW-DF2's tests of this slab with Cl, CO and an adatom, a finer k-mesh than the energies' moved an energy of adsorption by up to 0.02 eV (1.0%), a wider cell (where the site was the same) by 0.05 eV (2.3%), and more held layers by 0.06 eV (2.9%), where the percentages are of those energies' mean size.", "series": ["Thermal ALD on Ir(111) with N2H4, in which the metal's precursor changes", "Thermal ALD on Ir(111) from Ir(acac)(CO)2, in which the co-reactant changes", "Thermal ALD from Ir(acac)(CO)2 and N2H4, in which the film or its face changes"], "conditions": "Ir(acac)(CO)2 at 10 Pa for 2 s, then N2H4 at 100 Pa for 10 s, each followed by 5 s in vacuum.", "method": {"slab": "The slab was cut from the crystal at rev-vdW-DF2's lattice (a = 3.859 Å), and is 11.1 Å thick, with its lowest 67% of atoms held.", "dft": "Plane-wave PAW DFT in our DFT code. Each adsorbed fragment and each step was calculated alone on a slab about 11 to 14 Å wide. Learned potentials proposed poses and paths, and rev-vdW-DF2 gave the structures and the adsorbates' harmonic vibrations. r²SCAN+rVV10, optB88-vdW and RPBE are single points on those. optB88-vdW is close kin to rev-vdW-DF2, so their agreement shows little. RPBE has no dispersion, and can leave a molecule unbound on those structures, which acts as a false barrier to its landing, so its kinetics means little for bulky precursors.", "network": "The steps were listed by rule: the loss of each ligand, the scissions of small fragments, chosen transfers of H and of ligands, and the ways to volatile products. A step outside that list may be faster. A metal complex or silane that any of our cycles doses is taken only in the pose in which it lands, even where a step makes it on the face. Some have a form that is lower by 0.2 to about 2 eV, so such a step can be far too slow. A larger ligand breaks down only by the one or two routes that a rough search with the learned potential PET-MAD found easiest, and takes H in one order. That choice matters: for one Ru precursor, adding other cycles' carbon fragments cut the growth 7 to 600 times, and the precursor's own deposition thousands of times.", "rates": "Harmonic transition-state theory, on the adsorbates' own modes less a saddle's lowest, with those under 50 cm⁻¹ raised to that, and ideal gases with their full entropy. There's no tunnelling, and equivalent paths count once. Diffusion and a molecule's landing in its adsorbed state are assumed to have no barrier. An atom joins or leaves a solid, with no barrier, as a bare adatom. On a flat face a lone one usually lies well above the solid, so the last ligand may leave more easily at a real step or island. A metal atom can also do so with one of the face's O, as at a kink, and in a further run with one halogen. Either can give etching, which may or may not be real. Where DFT's layers of a compound film's own elements, or of Al or Zn, gather into islands, atoms also pass straight between those and the solids, which can speed etching as well as growth, though a step's values are a lone adatom's. Other atoms first have to leave theirs.", "simulation": "Our own mean-field rate equations, with 15 sites a nm² and nothing fitted to measurements, ran from the clean face for up to 100 cycles. Residues can go on building up for thousands, so even a growth that isn't marked as still changing may later fall, or stop. By-products never return, one with a metal, Si or B but no C or H leaves no faster than its vapour pressure in that functional allows (where it isn't also a reactant, and the calculated solids and 100 Pa of O2 can make it up; RPBE's is often many powers of ten above the others', and can give false etching), and the face keeps its structure. In a cycle, residues stay on top and block the face, and a solid that their chemical potentials favour is only noted. The precursor was also run by itself, on the steps that all its cycles on this face share, and once more with its metal's carbides, nitrides, oxides and phosphides free to grow and one atomic layer of the film within reach. Any carbon of its own can also become graphite, with no barrier, in a third such run, and in no other. In those three its own O, and its N except on a nitride, are crowded as its other fragments are. No other solid has a surface of its own, so the model can miss the growth of an oxide that ends a real window. The cycles ended sooner only where they repeated exactly, or were very slow to integrate. Any others are marked as still changing if their deposit varied by over 5% plus 0.005 atoms a nm² in the last 30, unless they swing. A swing's mean can depend on the time steps. Bare foreign adatoms that are under 1e-20 a site name no solid, unless the face also holds islands of them, or bare carbon chains.", "crowding": "A fragment's binding weakens as in DFT's layers of it, or of one with the same two or more atoms other than H, and steeply beyond the densest, which a small cell can make too sharp for a large ligand. Any other, and NH3, is raised by the layer's spreading pressure times its van der Waals footprint, and if it's volatile by at most its binding. Any attraction in DFT's layers is left out, unless single atoms gather into islands. A gas with a calculated vapour pressure counts as volatile above 1e-4 Pa, a sharp switch that can itself start or stop the growth. Only this cycle's own layers lend their curves, so another cycle on this face may crowd the same fragment differently. A molecule that may lie on top of the layer takes almost no room, so one that evaporates slowly can pile up past a layer. A metal complex's saddle is raised as its reactants are, and any other by the mean of its two sides. There are no hydrogen bonds between unlike species, so NH3 and H2O are hindered too much. In 5678 of our rev-vdW-DF2 calculations of a fragment or a saddle in a layer of another, made after this rule was chosen, the mean rise was 0.52 eV, and 0.80 eV by this rule, whose mean error was 0.50 eV (77% of the rises' mean size). 40% of those layers were of O, CO, Cl or F, and 75% on pure metals. A full layer can jam, since a step's products need their whole size in it, which can give a false lack of growth. Growth can be very sensitive to those sizes: making one residue 7% smaller cut one cycle's a hundredfold, and giving fragments that differ only in H their own sizes, in place of one, moved some onsets by over 200 K, in several functionals alike. The model also assumes that H crowds only H, that bare metal atoms crowd only each other, that a co-reactant's own O, N, halogen, Si, B, Al or Zn species crowd only each other (but for O beside a halide or oxide precursor), and that all the rest crowd each other. In DFT's layers those groups do crowd each other. The assumption stands in for a real layer's defects and for reactions on top of it, so the groups' amounts can add up to more than a real face holds. One further run has a single group. Where a layer was calculated in two cells, and its lone fragment binds more strongly in the wider one than in the narrower, that gain is left out, as is any smaller repulsion."}, "checks_against_measurements": ["This model missed our pass mark against published processes (70% of each outcome right, and temperatures within 50 K, better than guessing their median and 75% in order). So did an earlier version, whose cases guided its changes. It ran at its own doses, on flat faces, and is fitted to no case, but wasn't built blind to any. Growth counted, self-limited or not, at any temperature that the paper tried, unless one foreign solid stayed favoured. The figures are rev-vdW-DF2's. Its new cases are too few for a pass. Of 6 processes that grew the metal, it grew it in 3, but all of those are just old cases with one more dose. In 6 that grew an oxide or a nitride, it grew no metal, but nothing else either. For 7 precursors, its temperatures of decomposition were a mean 219 K from the published ones (42% of the absolute temperature; +162 K with its sign), or 120 K (23%; +40 K) if their carbon can become graphite, against 85 K for guessing their median. Many of the published ones are only upper bounds, and one is disputed. On the old cases, which are no test of the changes, it grew the metal in 19 of the 24 that did (RPBE in 4, and rev-vdW-DF2 in 2 if every adsorbate crowds every other), and wrongly in 3 of the 11 that didn't. It was off by 78 K (16%; +58 K) in 18 lowest reported temperatures of growth, against 47 K for guessing, and by 267 K (50%; +255 K) in 8 of decomposition, or 126 K (24%; +37 K) with graphite, against 86 K. Temperatures outside 50 to 650 °C count as those ends, and without graphite 9 of the 15 precursors didn't decompose below 650 °C. Most of the processes that grew the metal burn the ligands of Ru, Rh or Ir, and none confirms the model's growth from a chloride, or of a silicide or an aluminide.", "Against the tabulated enthalpies of 26 whole reactions of 12 precursors (halides, carbonyls and RuO₄), for each molecule of precursor, the mean absolute error was 1.57 eV (47% of the mean size) in rev-vdW-DF2, 1.59 (47%) in r²SCAN+rVV10, 1.94 (57%) in optB88-vdW and 1.76 (52%) in RPBE. Every one was too far uphill in every method, so the methods' spread doesn't show this error. VASP repeated three of them in all but RPBE, and was a further 0.05 to 0.36 eV uphill (2% to 13% of the error). In rev-vdW-DF2, 93 differences between them of over 0.3 eV (5.1 on average) were 15% off, and 95% had the right sign. So rev-vdW-DF2 missed our pass mark (0.5 eV and 15%). For 3 that burn two precursors' ligands, the mean absolute error was 5.53 eV (8.9% of the mean size) in rev-vdW-DF2, 4.46 (7.1%) in r²SCAN+rVV10, 5.67 (9.1%) in optB88-vdW and 4.88 (7.8%) in RPBE. So rev-vdW-DF2 missed our pass mark (the same).", "Against 15 barriers of small molecules on Ru, Rh, Ir and NiAl, derived from measurements (three are those of functionals that match molecular beams, one of them RPBE), the mean absolute error was 0.41 eV (46% of the mean size) in rev-vdW-DF2, 0.50 (55%) in r²SCAN+rVV10, 0.35 (39%) in optB88-vdW and 0.16 (18%) in RPBE. On average rev-vdW-DF2 put the 7 from the gas 0.56 eV (77%) too low, the 5 splittings on the surface 0.29 eV (31%) too low and the 3 recombinations 0.28 eV (22%) too high. In rev-vdW-DF2, 29 differences between them of over 0.2 eV (0.87 on average) were 58% off, and 86% had the right sign. So rev-vdW-DF2 missed our pass mark (0.2 eV and 25%, with differences under 50% off and 85% right in sign). RPBE met it. Trends between faces are barely tested. No measured case had a halogen, a precursor or a large ligand, or was on Mo or a silicide.", "Against 9 binding energies of H, O and small molecules on Ru, Rh and Ir, derived from measurements, the mean absolute error was 0.33 eV (29% of the mean size) in rev-vdW-DF2, 0.49 (43%) in r²SCAN+rVV10, 0.33 (29%) in optB88-vdW and 0.29 (25%) in RPBE. In rev-vdW-DF2, all of them were too strong. RPBE's error is mostly that of NH₃ and two alkanes, which it binds too weakly or not at all. In rev-vdW-DF2, 7 differences between them of over 0.2 eV (0.61 on average) were 25% off, and 100% had the right sign. So rev-vdW-DF2 missed our pass mark (0.2 eV and 25%, with differences under 50% off and 85% right in sign). Trends between faces are barely tested. No measured case had a halogen, a precursor or a large ligand, or was on Mo or a compound."], "this_network": {"fragments": 64, "steps": {"with a saddle": 102, "with an estimated top": 2}, "layers": 17}, "how_steps_are_given": "Each functional's list is the reaction energy and the barrier (electronic, in eV), and log10 of the rate constant per second at 200, 300 and 400 °C. All are for the bare face, and count from reactants that lie apart, so crowding changes them. A rate is the constant times each reactant's coverage, and a landing's is for one site at its dose's pressure. The bonds and the prefactor are rev-vdW-DF2's, and the prefactor goes with the electronic barrier at 300 °C. The lists of fastest steps rank only scissions, chosen transfers and desorption, and not additions or most other reverse steps, which may be faster.", "cycle": {"simulation": "rev-vdW-DF2's at 275 °C", "outcome": "self-limited growth, with solid C favoured", "its last cycle's balance for each Ir atom, to two figures, without traces but with side reactions, which an endless supply of gas can make huge": "Ir(acac)(CO)2(g) + 17000 N2H4(g) → Ir(s) + 0.71 C2H4(g) + 0.059 C2H2(g) + 820 NHNH(g) + 1.4 HCN(g) + 4 CO(g) + 32000 H2(g) + 16000 N2(g) + 1300 NH3(g)", "route": "One closed route along that cycle's net flows, for one unit of Ir. Others run beside it, so its net reaction needn't be the balance.", "net": {"reaction": "Ir(acac)(CO)2(g) + 2/3 N2H4(g) → Ir(s) + C2H4(g) + HCN(g) + 4 CO(g) + 11/6 H2(g) + 1/3 NH3(g)", "electronic energy, and free energy at 200, 300 and 400 °C with each gas at 1 bar, in eV": {"rev-vdW-DF2": [5.57, 0.22, -0.72, -1.67], "r²SCAN+rVV10": [6.11, 0.77, -0.18, -1.12], "optB88-vdW": [5.37, 0.02, -0.92, -1.87], "RPBE": [4.78, -0.56, -1.51, -2.45]}, "agreement": "The functionals agree on the sign at 300 °C, where they differ by up to 1.33 eV, or 160% of its mean size.", "by_other_methods": {"about": "Enthalpy at 298 K, partly from measurement. The gases and the solid's free atoms are in each method, in Gaussians, with rev-vdW-DF2's vibrations. The atoms condense by their elements' measured enthalpies of sublimation (CRC Handbook, 2000), and a compound forms from its elements in rev-vdW-DF2. It has no spin–orbit coupling, whose lowering of a heavy atom would put deposition further downhill. No rate or simulation uses it. Against the tabulated enthalpies of 12 reductions of gaseous halides and oxides by H₂, the mean absolute error was 0.46 eV (20% of the mean size) in ωB97M-V, 0.55 (23%) in ωB97M(2) and 0.35 (15%) in CCSD(T). So ωB97M-V missed our pass mark (0.5 eV and 15%). On the 26 reactions by which the slabs' methods were checked, the mean absolute error was 0.72 eV (21% of the mean size) in ωB97M-V, 0.85 (25%) in ωB97M(2) and 0.32 (9.4%) in CCSD(T). On the 3 that burn ligands, the mean absolute error was 1.68 eV (2.7% of the mean size) in ωB97M-V, 1.68 (2.7%) in ωB97M(2) and 0.32 (2.1%) in CCSD(T) (on the 1 that gave a value). No scored case had Rh or Ir.", "enthalpy_at_25_°C_eV": {"CCSD(T)": 3.45, "ωB97M-V": 3.52, "ωB97M(2)": 4.12}}}, "doses": [{"dose": "Ir(acac)(CO)2", "sum": "Ir(acac)(CO)2(g) + C* → Ir(s) + 2 CH3C(C)O* + 2 CO(g) + 1/2 H2(g)", "steps": [{"step": "Ir(acac)(CO)2(g) → Ir(acac)(CO)2*", "rev-vdW-DF2": [-2.99, 0.0, 3.6, 3.6, 3.6], "r²SCAN+rVV10": [-3.57, 0.0, 3.6, 3.6, 3.6], "optB88-vdW": [-3.0, 0.0, 3.6, 3.6, 3.6], "RPBE": [-0.96, 0.0, 3.6, 3.6, 3.6]}, {"step": "Ir(acac)(CO)2* → Ir(acac)(CO)* + CO*", "rev-vdW-DF2": [-0.07, 0.42, 7.6, 8.3, 8.8], "r²SCAN+rVV10": [-0.07, 0.35, 8.3, 8.9, 9.4], "optB88-vdW": [-0.08, 0.45, 7.3, 8.1, 8.6], "RPBE": [-0.33, 0.79, 3.7, 5.1, 6.1], "bonds_at_the_saddle": "Ir–C 2.91 Å", "log10_prefactor": 12.0}, {"step": "Ir(acac)(CO)* → Ir(CO)* + acac*", "rev-vdW-DF2": [0.37, 0.75, 4.7, 6.1, 7.0], "r²SCAN+rVV10": [0.31, 0.64, 6.0, 7.1, 7.8], "optB88-vdW": [0.47, 0.78, 4.4, 5.8, 6.8], "RPBE": [0.86, 1.25, -0.5, 1.7, 3.3], "bonds_at_the_saddle": "Ir–O 2.97 Å", "log10_prefactor": 12.7}, {"step": "acac* → CH3C(O)CC(CH3)O* + H*", "rev-vdW-DF2": [-0.39, 0.5, 9.4, 10.2, 10.7], "r²SCAN+rVV10": [-0.48, 0.52, 9.2, 10.0, 10.5], "optB88-vdW": [-0.36, 0.51, 9.2, 10.0, 10.6], "RPBE": [-0.46, 0.32, 11.2, 11.7, 12.0], "bonds_at_the_saddle": "C–H 1.48 Å", "log10_prefactor": 14.5}, {"step": "CH3C(O)CC(CH3)O* → CH3C(C)O* + CH3CO*", "rev-vdW-DF2": [-0.19, 0.73, 5.0, 6.3, 7.1], "r²SCAN+rVV10": [-0.17, 0.74, 4.9, 6.2, 7.1], "optB88-vdW": [-0.17, 0.83, 4.0, 5.4, 6.4], "RPBE": [-0.48, 0.88, 3.5, 5.0, 6.0], "bonds_at_the_saddle": "C–C 1.90 Å", "log10_prefactor": 12.7}, {"step": "CH3CO* + C* → CH3C(C)O*", "rev-vdW-DF2": [0.16, 0.79, 4.0, 5.4, 6.4], "r²SCAN+rVV10": [0.36, 0.89, 3.0, 4.6, 5.7], "optB88-vdW": [0.11, 0.82, 3.7, 5.2, 6.3], "RPBE": [-0.12, 0.83, 3.6, 5.1, 6.2], "bonds_at_the_saddle": "C–C 1.96 Å", "log10_prefactor": 12.4}, {"step": "Ir(CO)* → Ir* + CO*", "rev-vdW-DF2": [0.11, 0.48, 7.4, 8.2, 8.8], "r²SCAN+rVV10": [0.08, 0.45, 7.6, 8.4, 9.0], "optB88-vdW": [0.12, 0.52, 6.9, 7.9, 8.5], "RPBE": [0.26, 0.73, 4.7, 6.0, 7.0], "bonds_at_the_saddle": "Ir–C 2.27 Å", "log10_prefactor": 12.4}, {"step": "CO* → CO(g)", "times": "2", "rev-vdW-DF2": [2.18, 2.18, -6.5, -2.7, 0.0], "r²SCAN+rVV10": [2.43, 2.43, -9.2, -4.8, -1.8], "optB88-vdW": [2.13, 2.13, -6.0, -2.3, 0.4], "RPBE": [1.8, 1.8, -2.5, 0.7, 2.9], "log10_prefactor": 16.5}, {"step": "2 H* → H2*", "times": "1/2", "rev-vdW-DF2": [0.96, 1.01, 4.0, 6.0, 7.3], "r²SCAN+rVV10": [1.18, 1.19, 2.2, 4.4, 6.0], "optB88-vdW": [0.88, 0.95, 4.7, 6.5, 7.8], "RPBE": [0.77, 0.93, 4.9, 6.7, 7.9], "bonds_at_the_saddle": "H–H 0.76 Å", "log10_prefactor": 14.9}, {"step": "H2* → H2(g)", "times": "1/2", "rev-vdW-DF2": [0.05, 0.05, 11.1, 11.0, 11.0], "r²SCAN+rVV10": [0.06, 0.06, 11.0, 10.9, 10.9], "optB88-vdW": [0.06, 0.06, 11.0, 10.9, 10.9], "RPBE": [-0.02, 0.0, 11.8, 11.6, 11.5], "log10_prefactor": 11.4}, {"step": "Ir* → Ir(s)", "reaction_energy_eV": {"rev-vdW-DF2": -1.83, "r²SCAN+rVV10": -1.93, "optB88-vdW": -1.73, "RPBE": -1.72}}]}, {"dose": "N2H4", "sum": "2 CH3C(C)O* + 2/3 N2H4(g) → C2H4(g) + HCN(g) + 2 CO(g) + 4/3 H2(g) + 1/3 NH3(g) + C*", "steps": [{"step": "CH3C(C)O* → CH3CO* + C*", "times": "2", "rev-vdW-DF2": [-0.16, 0.63, 5.1, 6.3, 7.0], "r²SCAN+rVV10": [-0.36, 0.52, 6.3, 7.2, 7.8], "optB88-vdW": [-0.11, 0.71, 4.3, 5.6, 6.5], "RPBE": [0.12, 0.95, 1.7, 3.4, 4.6], "bonds_at_the_saddle": "C–C 1.96 Å", "log10_prefactor": 11.8}, {"step": "N2H4(g) → N2H4*", "times": "2/3", "rev-vdW-DF2": [-1.73, 0.0, 5.2, 5.1, 5.1], "r²SCAN+rVV10": [-1.99, 0.0, 5.2, 5.1, 5.1], "optB88-vdW": [-1.65, 0.0, 5.2, 5.1, 5.1], "RPBE": [-0.74, 0.0, 5.2, 5.1, 5.1]}, {"step": "CH3CO* → CH2CO* + H*", "times": "2", "rev-vdW-DF2": [0.23, 0.95, 3.2, 4.7, 5.8], "r²SCAN+rVV10": [0.11, 0.88, 3.9, 5.4, 6.4], "optB88-vdW": [0.33, 1.08, 1.8, 3.5, 4.8], "RPBE": [0.49, 1.19, 0.6, 2.6, 4.0], "bonds_at_the_saddle": "C–H 1.48 Å", "log10_prefactor": 13.1}, {"step": "CH2CO* → CHCO* + H*", "times": "2", "rev-vdW-DF2": [-0.23, 0.38, 10.8, 11.3, 11.7], "r²SCAN+rVV10": [-0.17, 0.45, 10.1, 10.7, 11.2], "optB88-vdW": [-0.22, 0.42, 10.3, 10.9, 11.4], "RPBE": [-0.35, 0.26, 12.1, 12.4, 12.6], "bonds_at_the_saddle": "C–H 1.43 Å", "log10_prefactor": 14.7}, {"step": "CHCO* → CO* + CH*", "times": "2", "rev-vdW-DF2": [-1.31, 0.41, 9.4, 10.1, 10.6], "r²SCAN+rVV10": [-1.49, 0.37, 9.9, 10.5, 10.9], "optB88-vdW": [-1.3, 0.44, 9.2, 9.9, 10.4], "RPBE": [-1.37, 0.39, 9.6, 10.3, 10.8], "bonds_at_the_saddle": "C–C 1.66 Å", "log10_prefactor": 13.7}, {"step": "N2H4* → NH2NH* + H*", "times": "2/3", "rev-vdW-DF2": [-0.33, 0.69, 7.1, 8.1, 8.8], "r²SCAN+rVV10": [-0.4, 0.74, 6.6, 7.7, 8.4], "optB88-vdW": [-0.3, 0.71, 6.9, 7.9, 8.6], "RPBE": [-0.24, 0.72, 6.8, 7.8, 8.5], "bonds_at_the_saddle": "N–H 1.47 Å", "log10_prefactor": 14.1}, {"step": "NH2NH* → NH2* + NH*", "times": "2/3", "rev-vdW-DF2": [-1.06, 0.65, 7.7, 8.7, 9.5], "r²SCAN+rVV10": [-1.12, 0.77, 6.4, 7.7, 8.6], "optB88-vdW": [-1.07, 0.61, 8.1, 9.1, 9.8], "RPBE": [-1.03, 0.63, 7.9, 8.9, 9.7], "bonds_at_the_saddle": "N–N 2.04 Å", "log10_prefactor": 14.5}, {"step": "CO* → CO(g)", "times": "2", "values": "as above"}, {"step": "2 NH2* → NH3* + NH*", "times": "1/3", "rev-vdW-DF2": [-0.52, 0.51, 9.2, 9.9, 10.4], "r²SCAN+rVV10": [-0.5, 0.57, 8.5, 9.3, 9.9], "optB88-vdW": [-0.53, 0.5, 9.3, 10.0, 10.5], "RPBE": [-0.59, 0.45, 9.8, 10.4, 10.9], "bonds_at_the_saddle": "N–H 1.23 Å, H–N 1.35 Å", "log10_prefactor": 14.4}, {"step": "NH3* → NH3(g)", "times": "1/3", "rev-vdW-DF2": [1.3, 1.3, 2.8, 4.9, 6.5], "r²SCAN+rVV10": [1.48, 1.48, 0.9, 3.4, 5.2], "optB88-vdW": [1.28, 1.28, 3.1, 5.2, 6.7], "RPBE": [0.74, 0.74, 8.8, 9.9, 10.7], "log10_prefactor": 16.4}, {"step": "2 CH* → C2H2*", "rev-vdW-DF2": [0.63, 1.26, -0.6, 1.8, 3.5], "r²SCAN+rVV10": [0.71, 1.31, -1.2, 1.3, 3.0], "optB88-vdW": [0.56, 1.23, -0.3, 2.0, 3.6], "RPBE": [0.58, 1.23, -0.3, 2.0, 3.6], "bonds_at_the_saddle": "C–C 2.33 Å", "log10_prefactor": 12.9}, {"step": "NH* → H* + N*", "rev-vdW-DF2": [0.21, 1.19, 2.1, 4.1, 5.5], "r²SCAN+rVV10": [0.14, 1.21, 2.0, 4.0, 5.4], "optB88-vdW": [0.23, 1.24, 1.6, 3.7, 5.1], "RPBE": [0.23, 1.2, 2.1, 4.1, 5.5], "bonds_at_the_saddle": "N–H 1.41 Å", "log10_prefactor": 14.6}, {"step": "C2H2* + H* → CH2CH*", "rev-vdW-DF2": [0.35, 0.67, 5.7, 6.9, 7.8], "r²SCAN+rVV10": [0.48, 0.69, 5.4, 6.7, 7.6], "optB88-vdW": [0.29, 0.71, 5.3, 6.6, 7.5], "RPBE": [0.29, 0.67, 5.7, 6.9, 7.8], "bonds_at_the_saddle": "C–H 1.37 Å", "log10_prefactor": 12.8}, {"step": "CH2CH* + H* → C2H4*", "rev-vdW-DF2": [0.17, 0.45, 8.0, 8.8, 9.4], "r²SCAN+rVV10": [0.25, 0.45, 8.0, 8.8, 9.4], "optB88-vdW": [0.08, 0.48, 7.6, 8.5, 9.2], "RPBE": [0.06, 0.45, 8.0, 8.8, 9.4], "bonds_at_the_saddle": "C–H 1.48 Å", "log10_prefactor": 12.7}, {"step": "C2H4* → C2H4(g)", "rev-vdW-DF2": [1.39, 1.39, 2.7, 5.1, 6.8], "r²SCAN+rVV10": [1.6, 1.6, 0.4, 3.2, 5.2], "optB88-vdW": [1.35, 1.35, 3.1, 5.5, 7.1], "RPBE": [0.61, 0.61, 11.0, 12.0, 12.7], "log10_prefactor": 17.3}, {"step": "C* + N* → CN*", "rev-vdW-DF2": [0.52, 2.03, -7.8, -4.0, -1.4], "r²SCAN+rVV10": [0.6, 2.18, -9.3, -5.3, -2.5], "optB88-vdW": [0.37, 2.03, -7.7, -4.0, -1.4], "RPBE": [0.28, 1.96, -7.0, -3.4, -0.8], "bonds_at_the_saddle": "C–N 1.79 Å", "log10_prefactor": 13.8}, {"step": "CN* + H* → HCN*", "rev-vdW-DF2": [-0.1, 0.95, 2.7, 4.4, 5.6], "r²SCAN+rVV10": [0.01, 1.07, 1.4, 3.3, 4.7], "optB88-vdW": [-0.05, 1.04, 1.8, 3.6, 4.9], "RPBE": [-0.02, 1.02, 2.0, 3.8, 5.1], "bonds_at_the_saddle": "C–H 1.32 Å", "log10_prefactor": 12.8}, {"step": "HCN* → HCN(g)", "rev-vdW-DF2": [1.42, 1.42, 2.4, 5.0, 6.7], "r²SCAN+rVV10": [1.67, 1.67, -0.2, 2.8, 4.9], "optB88-vdW": [1.27, 1.27, 3.9, 6.2, 7.8], "RPBE": [0.67, 0.67, 10.3, 11.5, 12.3], "log10_prefactor": 17.4}, {"step": "2 H* → H2*", "times": "4/3", "values": "as above"}, {"step": "H2* → H2(g)", "times": "4/3", "values": "as above"}]}]}, "competing_reactions": {"fastest_steps_of_each_reactant_and_ligand": {"Ir(acac)(CO)2*": [{"step": "Ir(acac)(CO)2* → Ir(acac)(CO)* + CO*", "values": "as above"}, {"step": "Ir(acac)(CO)2* → Ir(CH3C(O)CC(CH3)O)(CO)2* + H*", "rev-vdW-DF2": [-0.22, 1.02, 3.0, 4.6, 5.7], "r²SCAN+rVV10": [-0.32, 0.99, 3.4, 4.9, 6.0], "optB88-vdW": [-0.03, 1.22, 0.9, 2.8, 4.2], "RPBE": [0.31, 1.53, -2.5, 0.1, 1.9], "bonds_at_the_saddle": "C–H 1.48 Å", "log10_prefactor": 13.6}, {"step": "Ir(acac)(CO)2* → Ir(CO)2* + acac*", "note": "Its top is the highest of several saddles.", "rev-vdW-DF2": [0.35, 1.16, 0.5, 2.6, 4.1], "r²SCAN+rVV10": [0.35, 1.17, 0.5, 2.6, 4.0], "optB88-vdW": [0.43, 1.21, 0.0, 2.2, 3.7], "RPBE": [0.48, 1.47, -2.7, -0.1, 1.8], "bonds_at_the_saddle": "Ir–O 2.51 Å", "log10_prefactor": 12.8}, {"step": "Ir(acac)(CO)2* → Ir(acac)(CO)2(g)", "rev-vdW-DF2": [2.99, 2.99, -12.9, -7.4, -3.6], "r²SCAN+rVV10": [3.57, 3.57, -19.0, -12.5, -7.9], "optB88-vdW": [3.0, 3.0, -13.0, -7.5, -3.7], "RPBE": [0.96, 0.96, 8.7, 10.4, 11.5], "log10_prefactor": 18.9}], "N2H4*": [{"step": "acac* + N2H4* → Hacac* + NH2NH*", "rev-vdW-DF2": [-0.22, 0.17, 11.9, 12.0, 12.1], "r²SCAN+rVV10": [-0.28, 0.18, 11.8, 11.9, 12.0], "optB88-vdW": [-0.18, 0.16, 12.0, 12.0, 12.1], "RPBE": [-0.09, 0.39, 9.5, 10.0, 10.4], "bonds_at_the_saddle": "N–H 1.27 Å, O–H 1.28 Å", "log10_prefactor": 13.5}, {"step": "N2H4* → 2 NH2*", "rev-vdW-DF2": [-1.17, 0.23, 11.1, 11.4, 11.6], "r²SCAN+rVV10": [-1.27, 0.32, 10.1, 10.6, 10.9], "optB88-vdW": [-1.18, 0.18, 11.5, 11.8, 12.0], "RPBE": [-1.12, 0.2, 11.4, 11.6, 11.8], "bonds_at_the_saddle": "N–N 1.89 Å", "log10_prefactor": 13.4}, {"step": "N2H4* → NH2NH* + H*", "values": "as above"}, {"step": "N2H4* → N2H4(g)", "rev-vdW-DF2": [1.73, 1.73, -0.2, 2.8, 4.9], "r²SCAN+rVV10": [1.99, 1.99, -3.1, 0.4, 2.9], "optB88-vdW": [1.65, 1.65, 0.6, 3.5, 5.4], "RPBE": [0.74, 0.74, 10.3, 11.4, 12.2], "log10_prefactor": 18.0}], "acac*": [{"step": "acac* + N2H4* → Hacac* + NH2NH*", "values": "as above"}, {"step": "acac* → CH3C(O)CC(CH3)O* + H*", "values": "as above"}, {"step": "acac* → CH3C(CH)O* + CH3CO*", "rev-vdW-DF2": [-0.71, 0.39, 9.1, 9.8, 10.3], "r²SCAN+rVV10": [-0.8, 0.41, 9.0, 9.7, 10.2], "optB88-vdW": [-0.7, 0.37, 9.3, 10.0, 10.4], "RPBE": [-0.94, 0.36, 9.5, 10.1, 10.6], "bonds_at_the_saddle": "C–C 2.10 Å", "log10_prefactor": 13.2}], "CO*": [{"step": "CO* → CO(g)", "values": "as above"}, {"step": "CO* → C* + O*", "rev-vdW-DF2": [1.25, 3.12, -20.5, -14.8, -10.8], "r²SCAN+rVV10": [1.18, 3.24, -21.8, -15.9, -11.8], "optB88-vdW": [1.36, 3.23, -21.7, -15.8, -11.7], "RPBE": [1.66, 3.49, -24.5, -18.1, -13.6], "bonds_at_the_saddle": "C–O 1.82 Å", "log10_prefactor": 12.6}]}, "the_precursor_alone": {"about": "One dose and purge of the precursor on the clean face at 400 °C, in rev-vdW-DF2's simulation.", "gases_given_off_less_taken_up_per_nm2": {"CO(g)": 46, "H2(g)": 26, "C2H2(g)": 14, "Ir(acac)(CO)2(g)": -12, "CH2CO(g)": 0.66}, "left_on_each_nm2": {"C*": 3.1, "CH*": 1.4, "C2*": 0.85, "CHC*": 0.3}, "one_of_its_routes": "Ir(acac)(CO)2(g) → Ir(s) + 3/2 C2H2(g) + 4 CO(g) + 2 H2(g)", "steps": [{"step": "Ir(acac)(CO)2(g) → Ir(acac)(CO)2*", "values": "as above"}, {"step": "Ir(acac)(CO)2* → Ir(acac)(CO)* + CO*", "values": "as above"}, {"step": "Ir(acac)(CO)* → Ir(acac)* + CO*", "rev-vdW-DF2": [-0.04, 0.33, 8.7, 9.2, 9.6], "r²SCAN+rVV10": [-0.18, 0.22, 9.8, 10.1, 10.4], "optB88-vdW": [0.06, 0.34, 8.5, 9.1, 9.5], "RPBE": [0.39, 0.83, 3.3, 4.8, 5.9], "bonds_at_the_saddle": "Ir–C 2.63 Å", "log10_prefactor": 12.1}, {"step": "Ir(acac)* → Ir(CH3C(O)CC(CH3)O)* + H*", "rev-vdW-DF2": [-0.18, 0.9, 5.1, 6.5, 7.6], "r²SCAN+rVV10": [-0.25, 0.91, 4.9, 6.4, 7.5], "optB88-vdW": [-0.1, 0.95, 4.4, 6.0, 7.2], "RPBE": [0.08, 1.09, 3.0, 4.9, 6.1], "bonds_at_the_saddle": "C–H 1.50 Å", "log10_prefactor": 14.4}, {"step": "Ir(CH3C(O)CC(CH3)O)* → Ir* + CH3C(O)CC(CH3)O*", "rev-vdW-DF2": [0.32, 0.93, 3.7, 5.5, 6.7], "r²SCAN+rVV10": [0.33, 0.97, 3.3, 5.1, 6.4], "optB88-vdW": [0.27, 0.83, 4.8, 6.3, 7.4], "RPBE": [0.18, 0.78, 5.3, 6.7, 7.8], "bonds_at_the_saddle": "Ir–O 2.68 Å", "log10_prefactor": 13.6}, {"step": "CH3C(O)CC(CH3)O* → CH3C(C)O* + CH3CO*", "values": "as above"}, {"step": "CH3C(C)O* → CH3CO* + C*", "values": "as above"}, {"step": "CH3CO* → CH2CO* + H*", "times": "2", "values": "as above"}, {"step": "CH2CO* → CHCO* + H*", "times": "2", "values": "as above"}, {"step": "CHCO* → CO* + CH*", "times": "2", "values": "as above"}, {"step": "CO* → CO(g)", "times": "4", "values": "as above"}, {"step": "C* + H* → CH*", "rev-vdW-DF2": [-0.47, 0.63, 6.5, 7.6, 8.4], "r²SCAN+rVV10": [-0.37, 0.68, 6.0, 7.2, 8.1], "optB88-vdW": [-0.5, 0.66, 6.2, 7.3, 8.2], "RPBE": [-0.54, 0.62, 6.6, 7.7, 8.5], "bonds_at_the_saddle": "C–H 1.53 Å", "log10_prefactor": 13.2}, {"step": "2 CH* → C2H2*", "times": "3/2", "values": "as above"}, {"step": "C2H2* → C2H2(g)", "times": "3/2", "rev-vdW-DF2": [3.06, 3.06, -14.7, -9.2, -5.3], "r²SCAN+rVV10": [3.38, 3.38, -18.1, -12.0, -7.7], "optB88-vdW": [2.89, 2.89, -13.0, -7.7, -4.0], "RPBE": [2.31, 2.31, -6.8, -2.6, 0.3], "log10_prefactor": 17.7}, {"step": "2 H* → H2*", "times": "2", "values": "as above"}, {"step": "H2* → H2(g)", "times": "2", "values": "as above"}, {"step": "Ir* → Ir(s)", "values": "as above"}]}, "by_thermodynamics": {"about": "Each reactant's most favourable overall reaction by itself or with the film, whatever its rate, among the calculated solids and this network's gases, by rev-vdW-DF2's free energy at 300 °C.", "Ir(acac)(CO)2": {"reaction": "Ir(acac)(CO)2(g) → Ir(s) + 13/4 C(s) + 2 CO2(g) + 7/4 CH4(g)", "electronic energy, and free energy at 200, 300 and 400 °C with each gas at 1 bar, in eV": {"rev-vdW-DF2": [-2.57, -4.21, -4.52, -4.82], "r²SCAN+rVV10": [-2.59, -4.23, -4.54, -4.84], "optB88-vdW": [-2.44, -4.08, -4.39, -4.69], "RPBE": [-2.17, -3.81, -4.12, -4.43]}, "agreement": "The functionals agree on the sign at 300 °C, where they differ by up to 0.42 eV, or 10% of its mean size."}, "N2H4": {"reaction": "N2H4(g) → 2 H2(g) + N2(g)", "electronic energy, and free energy at 200, 300 and 400 °C with each gas at 1 bar, in eV": {"rev-vdW-DF2": [-0.21, -1.88, -2.13, -2.38], "r²SCAN+rVV10": [-0.06, -1.73, -1.98, -2.23], "optB88-vdW": [-0.34, -2.0, -2.25, -2.51], "RPBE": [-0.4, -2.07, -2.32, -2.57]}, "agreement": "The functionals agree on the sign at 300 °C, where they differ by up to 0.34 eV, or 16% of its mean size."}}, "decomposition_in_the_gas": {"method": "Single points in Gaussian bases in our DFT code, on PBE0-D3(BJ) structures, for the single steps that a search with the learned potential OrbMol-v2 found likeliest. Saddles have transition-state theory's rates, and bonds that break without one a ceiling, from rejoining at every collision. The rates are for 10 Pa of the vapour in 100 Pa of N2, and are forward ones alone, so less is lost where the products rejoin. Surfaces, chains and routes of several steps aren't counted, and can be far faster. Against 5 measured rates of silanes' and aluminium alkyls' eliminations at high pressure, the rates were off by a mean factor of 18.1 in ωB97M-V, 19.8 in PBE0-D3(BJ) and 86.0 in r²SCAN-D4. As free-energy barriers, in ωB97M-V, 8 differences between them of over 0.2 eV (0.68 on average) were 29% off, and 100% had the right sign. So ωB97M-V missed our pass mark (tenfold, with differences under 50% off and 85% right in sign). No transition metal's rate was checked, nor the slowing at low pressure. These rates aren't in the simulation.", "Ir(acac)(CO)2": {"fastest_at_400_°C": "Ir(acac)(CO)2 → Ir(acac)(CO) + CO", "log10 of a ceiling on the calculated channels' forward rate per second at 200, 300 and 400 °C": {"ωB97M-V": [-11.7, -6.4, -2.7], "PBE0-D3(BJ)": [-14.8, -9.0, -5.0], "r²SCAN-D4": [-15.8, -9.8, -5.7], "ωB97M(2)": [-13.8, -8.1, -4.2], "CCSD(T)": [-12.9, -7.4, -3.6]}}, "N2H4": {"fastest_at_400_°C": "N2H4 → 2 NH2", "doubts": ["The total lacks N2H4 → NHNH + H2, which has no rate but may be faster."], "log10 of a ceiling on the calculated channels' forward rate per second at 200, 300 and 400 °C": {"ωB97M-V": [-16.7, -11.6, -8.0], "PBE0-D3(BJ)": [-16.1, -11.1, -7.6], "r²SCAN-D4": [-13.5, -9.0, -5.9], "ωB97M(2)": [-16.8, -11.7, -8.1], "CCSD(T)": [-15.6, -10.7, -7.3]}}}}, "simulated_growth": {"about": "Simulated every 25 °C. Growth is the metal's atoms a nm² in the last cycle, and counts from 0.15. It's unlimited, as in chemical vapour deposition, if it's over 30 or if a dose of the precursor by itself still deposits over a quarter as much after 200 to 1,900 s of it, on the shared steps, which lack any traps or routes that this cycle's add. That deposit may then still be changing, by tenfold or more. What one reactant deposits otherwise is named at about that share, and etching is a net loss of the metal. Such rates assume an endless supply of gas. Self-limited growth needn't be saturated, since the cycle may clear the residues that stop a reactant by itself. A window is where growth is self-limited, the metal's share of the deposit is within 9 at.% of the film's, the precursor doesn't go on depositing with its residues, and no foreign solid is named. One is named only if it's favoured at the end of every dose (in unlimited growth, of the precursor's), among the elements and the incomplete set of compounds, nearly all binary, that were calculated. The face also has to hold over one atom a nm² of each of its foreign elements, even if only in whole ligands, so a solid may be favoured within a window too. Of several, the one that gains most for each of its atoms is named, though another may be more stable. All four functionals put every checked deposition from a halide, a carbonyl or RuO4 too far uphill, by about half of its enthalpy's mean size, so a lack of growth, or etching, may be false even where they agree.", "doubt": "The precursor's carbon has no sink in the model's main runs, so any that stays shuts the face, and limits the growth by assumption. A lack of deposition by the precursor alone, or a window's upper end, is therefore no sign that it's stable. In the other limit, if its carbon can also become graphite with no barrier, which may be too easy, the precursor alone first goes on depositing at 175 °C in rev-vdW-DF2. Only bare C atoms and chains become graphite, so any other fragments can jam the face, and delay that by over 100 K. Near or below the simulated amounts of NH*, DFT's layers rebuild the face or react, so their saturation is unsure, and a real face may go on reacting.", "rev-vdW-DF2": {"outcomes": {"50 to 200 °C": "no growth of Ir, with solid C favoured", "225 to 300 °C": "self-limited growth, with solid C favoured", "325 to 650 °C": "unlimited growth, with solid C favoured"}, "°C": [100, 150, 200, 250, 300, 350, 400], "Ir in a cycle": [0, 0.011, 0.11, 1.2, 3.5, 5.1, 12], "Ir from the precursor alone, with no sink for its carbon": [0, 0.015, 0, 0.018, 0.36, 2.4, 8.9], "Ir from the precursor alone, if its residues can form solids, and its carbon graphite, with no barrier": [0, 0.11, 1.5, 22, 220, 1600, 8200], "C left in broken ligands by its first dose": [6.7, 5.9, 7.4, 13, 13, 8.8, 6.8], "at_200_°C_where_the_cycles_give_no_growth": {"left_on_each_nm2": {"CH*": 8.0, "N*": 7.3, "CH3C*": 0.35, "CH2C*": 0.26}, "most_limiting_step": "N2H4* → NH2NH* + H*, in the dose and purge of N2H4. Its barrier on the bare face is 0.69 eV. Made ten times faster both ways, it raises the growth a few cycles later from 0.11 to 0.34, the most of 41 tried that pile up no residue. Over the last 20 of 200 more cycles the mean growth is 0.34 with that haste, and 0.11 without."}}, "r²SCAN+rVV10": {"outcomes": {"50 to 175 °C": "no growth of Ir, with solid C favoured", "200 to 325 °C": "self-limited growth, with solid C favoured", "350 °C": "self-limited growth", "375 to 650 °C": "unlimited growth, with solid C favoured"}, "°C": [100, 150, 200, 250, 300, 350, 400], "Ir in a cycle": [0, 0.042, 0.32, 1.2, 2.4, 4.0, 11], "Ir from the precursor alone, with no sink for its carbon": [0, 0.0058, 0, 0, 0.11, 0.95, 7.5], "Ir from the precursor alone, if its residues can form solids, and its carbon graphite, with no barrier": [0, 0.021, 0.37, 4.4, 47, 370, 2200], "C left in broken ligands by its first dose": [7.5, 6.3, 5.0, 8.2, 10, 9.7, 8.7], "at_175_°C_where_the_cycles_give_no_growth": {"left_on_each_nm2": {"CO*": 6.8, "N*": 4.9, "CH*": 2.2, "H*": 0.25}, "most_limiting_step": "None was confirmed. Making CO* → CO(g) ten times faster both ways raises the growth a few cycles later from 0.12 to 0.26, the most of 28 tried that pile up no residue, but that gain fades. Over the last 20 of 200 more cycles the mean growth is 0.15 with that haste, and 0.12 without. No other step was followed so long."}}, "optB88-vdW": {"outcomes": {"50 to 200 °C": "no growth of Ir, with solid C favoured", "225 to 300 °C": "self-limited growth, with solid C favoured", "325 °C": "self-limited growth", "350 to 650 °C": "unlimited growth, with solid C favoured"}, "°C": [100, 150, 200, 250, 300, 350, 400], "Ir in a cycle": [0, 0.0067, 0.12, 1.1, 3.0, 4.4, 9.6], "Ir from the precursor alone, with no sink for its carbon": [0, 0.008, 0, 0.0073, 0.21, 1.9, 8.3], "Ir from the precursor alone, if its residues can form solids, and its carbon graphite, with no barrier": [0, 0.12, 2.1, 33, 340, 2400, 12000], "C left in broken ligands by its first dose": [7.3, 6.3, 11, 16, 16, 12, 5.7], "at_200_°C_where_the_cycles_give_no_growth": {"left_on_each_nm2": {"N*": 7.1, "CH*": 4.5, "CH3C*": 1.9, "CH2C*": 1.2}, "most_limiting_step": "CH2CH* + H* → C2H4*, in the dose and purge of N2H4. Its barrier on the bare face is 0.48 eV. Made ten times faster both ways, it raises the growth a few cycles later from 0.12 to 0.41, the most of 38 tried that pile up no residue. Over the last 20 of 200 more cycles the mean growth is 0.41 with that haste, and 0.12 without."}}, "RPBE": {"outcomes": {"50 °C": "no growth of Ir", "75 to 250 °C": "no growth of Ir, with solid C favoured", "275 °C": "no growth of Ir", "300 to 650 °C": "self-limited growth"}, "°C": [100, 150, 200, 250, 300, 350, 400], "Ir in a cycle": [0, 0, 0, 0.04, 0.27, 0.36, 0.32], "Ir from the precursor alone, with no sink for its carbon": [0, 0, 0, 0, 0, 0, 0], "Ir from the precursor alone, if its residues can form solids, and its carbon graphite, with no barrier": [0, 0.0072, 0.036, 0.32, 0.53, 0.47, 0.38], "C left in broken ligands by its first dose": [0, 0.23, 0.91, 0.76, 0.98, 0.93, 0.73], "at_275_°C_where_the_cycles_give_no_growth": {"left_on_each_nm2": {"N*": 5.0, "C*": 0.55, "CN*": 0.17}, "most_limiting_step": "C* + N* → CN*, in the dose and purge of N2H4. Its barrier on the bare face is 1.96 eV. Made ten times faster both ways, it raises the growth a few cycles later from 0.12 to 0.25, the most of 34 tried that pile up no residue. Over the last 20 of 200 more cycles the mean growth is 0.25 with that haste, and 0.12 without."}}, "rev-vdW-DF2, if every adsorbate crowds every other": {"50 to 75 °C": "no growth of Ir", "100 to 225 °C": "no growth of Ir, with solid C favoured", "250 °C": "no growth of Ir", "275 to 650 °C": "unlimited growth, with solid C favoured"}}, "one_simulated_cycle": {"about": "Cycle 4 of rev-vdW-DF2's simulation at 275 °C, on each nm². Only the largest amounts are given.", "doses": [{"dose": "Ir(acac)(CO)2", "gases_given_off_less_taken_up": {"CO(g)": 5.2, "Ir(acac)(CO)2(g)": -2.0, "H2(g)": 1.6, "C2H2(g)": 0.12, "HCN(g)": 0.11}, "left_after_its_purge": {"N*": 5.0, "CH*": 3.9, "CH3C(C)O*": 2.9, "CH2C*": 0.17, "CHC*": 0.11}}, {"dose": "N2H4", "gases_given_off_less_taken_up": {"H2(g)": 64000, "N2H4(g)": -35000, "N2(g)": 32000, "NH3(g)": 2600, "NHNH(g)": 1700, "CO(g)": 2.9, "HCN(g)": 2.8}, "left_after_its_purge": {"N*": 5.0, "CH*": 2.6, "C*": 2.0, "CN*": 0.076}}]}, "simulated_window_up_to_400_°C": {"rev-vdW-DF2": "none", "r²SCAN+rVV10": "350 °C", "optB88-vdW": "325 °C", "RPBE": "300 to 400 °C", "agreement": "The functionals disagree on whether there is one.", "rev-vdW-DF2, if every adsorbate crowds every other": "none", "what the precursor's own deposition leaves of each window if its carbon can also become graphite with no barrier": {"r²SCAN+rVV10": "none", "optB88-vdW": "none", "RPBE": "none"}, "self-limited growth, without the window's other conditions": {"rev-vdW-DF2": "225 to 300 °C", "r²SCAN+rVV10": "200 to 350 °C", "optB88-vdW": "225 to 325 °C", "RPBE": "300 to 400 °C"}}}